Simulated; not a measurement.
{"formula": "Na3LiPb2O6", "space_group": "C2/m", "property": "phonon spectrum", "method": {"name": "harmonic phonons by finite displacements in r²SCAN", "program": "The DFT code for the forces and phonopy 4.13 for the interpolation, with our own scripts for the force constants and sums", "known_error": "In our tests of r²SCAN on insulators without moments, the highest optical frequency at Γ, without any longitudinal shift, was typically 1.3% from the measured one (91 crystals) and the entropy at 298 K 1.2% (62), with nine in ten within about 6 and 4%, but one soft polar mode was 30% too low."}, "notes": ["The force constants are from frozen waves at 6 distinct wavevectors, on a superlattice that is at least 11 Å across.", "The LO–TO splitting is from Born charges and ε∞ found by perturbation theory with r²SCAN.", "The optical frequencies at Γ are without the shift of the longitudinal modes.", "The sums over the modes are given whether or not the crystal survives to each temperature, and leave out anharmonicity and thermal expansion.", "An instability between the calculated wavevectors could be missed, as could a weak one to a uniform strain.", "The Debye temperature is that of a Debye spectrum with the same mean frequency, and can lie far from the usual one, which rests on the sound waves.", "The dispersion's lines are in the reciprocal axes of the conventional cell, and run from Γ up to the wave that doubles the primitive cell. A point with * is interpolated, which is least sure for the lowest branches, and can make a real mode imaginary. At ζ = 0 the longitudinal modes have their shift for that direction.", "Wavevectors q are in the reciprocal axes of the conventional cell. After ≡ comes the shortest equivalent one.", "The vibrations are calculated without spin–orbit coupling, which can shift them with such heavy atoms.", "The remaining notes are on the crystal's structure and ground state.", "The gap in r²SCAN is typically 20 to 30% too narrow, by our tests."], "values": {"has_imaginary_modes": false, "highest_frequency_cm-1": 552, "optical_frequencies_at_gamma_cm-1": [95, 132, 138, 142, 166, 169, 185, 190, 202, 207, 212, 218, 223, 233, 239, 248, 260, 277, 296, 301, 323, 352, 357, 396, 399, 425, 434, 434, 443, 474, 476, 503, 504], "highest_longitudinal_frequency_at_gamma_cm-1": 552, "frequencies_at_zone_boundary_cm-1": {"q = (0, 0, 1/2)": [54, 55, 94, 94, 121, 132, 164, 167, 169, 178, 198, 201, 211, 211, 213, 228, 233, 236, 250, 263, 279, 297, 298, 343, 349, 360, 395, 400, 426, 434, 435, 473, 476, 504, 513, 537], "q = (1, 0, 0) ≡ (0, 1, 0)": [66, 77, 82, 103, 113, 142, 147, 158, 158, 161, 194, 197, 199, 204, 210, 218, 237, 243, 246, 264, 279, 314, 334, 345, 351, 376, 393, 417, 418, 427, 436, 472, 484, 492, 524, 543], "q = (1/2, 1/2, 0)": [68, 78, 91, 112, 118, 141, 154, 157, 160, 176, 184, 197, 204, 210, 212, 222, 237, 240, 243, 267, 268, 313, 325, 348, 352, 374, 397, 415, 427, 441, 448, 462, 488, 488, 519, 538], "q = (1/2, 1/2, 1/2)": [76, 80, 82, 111, 121, 136, 142, 154, 160, 161, 183, 193, 202, 210, 219, 225, 228, 241, 246, 253, 272, 316, 332, 346, 356, 370, 403, 412, 424, 436, 439, 458, 480, 506, 521, 530], "q = (1, 0, 1/2) ≡ (0, 1, 1/2)": [79, 81, 93, 109, 130, 134, 143, 149, 160, 179, 197, 202, 202, 206, 220, 222, 231, 231, 241, 262, 270, 306, 326, 350, 352, 364, 405, 432, 432, 432, 449, 453, 475, 511, 515, 524]}, "dispersion_cm-1": {"(ζ, 0, 0)": {"ζ = 0": [0, 0, 0, 95, 132, 140, 142, 166, 169, 190, 202, 202, 207, 212, 223, 231, 233, 239, 251, 275, 283, 296, 323, 334, 352, 357, 396, 418, 434, 434, 441, 474, 476, 503, 504, 549], "ζ = 1/2*": [72, 76, 93, 110, 123, 133, 152, 156, 161, 167, 196, 199, 207, 211, 216, 230, 231, 236, 238, 266, 270, 312, 317, 343, 352, 390, 401, 403, 415, 448, 459, 467, 470, 494, 519, 540], "ζ = 1": [66, 77, 82, 103, 113, 142, 147, 158, 158, 161, 194, 197, 199, 204, 210, 218, 237, 243, 246, 264, 279, 314, 334, 345, 351, 376, 393, 417, 418, 427, 436, 472, 484, 492, 524, 543]}, "(0, ζ, 0)": {"ζ = 0": [0, 0, 0, 95, 132, 138, 144, 166, 169, 185, 190, 204, 207, 219, 223, 233, 239, 248, 260, 267, 277, 301, 323, 329, 352, 357, 399, 422, 425, 434, 443, 474, 476, 503, 504, 552], "ζ = 1/2*": [38, 43, 75, 93, 118, 137, 154, 162, 164, 178, 181, 188, 210, 218, 224, 227, 231, 250, 252, 261, 278, 311, 319, 341, 364, 376, 384, 407, 425, 430, 446, 469, 481, 498, 513, 549], "ζ = 1": [66, 77, 82, 103, 113, 142, 147, 158, 158, 161, 194, 197, 199, 204, 210, 218, 237, 243, 246, 264, 279, 314, 334, 345, 351, 376, 393, 417, 418, 427, 436, 472, 484, 492, 524, 543]}, "(0, 0, ζ)": {"ζ = 0": [0, 0, 0, 95, 132, 142, 154, 166, 169, 185, 190, 202, 207, 212, 219, 223, 233, 239, 249, 262, 296, 296, 323, 332, 352, 357, 396, 400, 425, 434, 434, 474, 476, 503, 504, 540], "ζ = 1/4*": [37, 38, 66, 95, 127, 137, 156, 167, 169, 183, 192, 203, 207, 213, 221, 222, 231, 236, 250, 264, 296, 297, 300, 341, 351, 356, 395, 400, 428, 430, 438, 473, 475, 505, 508, 539], "ζ = 1/2": [54, 55, 94, 94, 121, 132, 164, 167, 169, 178, 198, 201, 211, 211, 213, 228, 233, 236, 250, 263, 279, 297, 298, 343, 349, 360, 395, 400, 426, 434, 435, 473, 476, 504, 513, 537]}}, "density_of_states": {"bin_width_cm-1": 40, "percent_of_modes": [0, 5, 6, 11, 10, 17, 9, 5, 6, 5, 9, 8, 5, 4]}, "mean_frequency_cm-1": 279, "mean_frequency_by_element_cm-1": {"Na": 203, "Li": 258, "Pb": 137, "O": 367}, "debye_temperature_of_the_mean_frequency_K": 535, "widest_gap_cm-1": 0, "zero_point_energy_meV_per_atom": 51.8, "vibrational_free_energy_meV_per_atom": {"50 K": 52, "100 K": 50, "200 K": 39, "298 K": 19, "600 K": -82, "1000 K": -272}, "vibrational_entropy_J_per_K_mol_atoms": {"50 K": 1.5, "100 K": 5.9, "200 K": 15.5, "298 K": 23.3, "600 K": 39.2, "1000 K": 51.6}, "isochoric_heat_capacity_J_per_K_mol_atoms": {"50 K": 3.5, "100 K": 9.8, "200 K": 17.7, "298 K": 21.0, "600 K": 23.8, "1000 K": 24.5}, "isochoric_specific_heat_at_298_K_J_per_g_K": 0.431, "mean_on_site_force_constant_N_per_m": {"Na": 60, "Li": 31, "Pb": 341, "O": 140}, "rms_displacement_along_one_axis_at_298_K_Å": {"Na": 0.105, "Li": 0.162, "Pb": 0.068, "O": 0.089}, "rms_displacement_along_one_axis_at_0_K_Å": {"Na": 0.063, "Li": 0.104, "Pb": 0.029, "O": 0.059}, "rms_displacement_by_axis_at_298_K_Å": {"Na": {"a": 0.109, "b": 0.106, "c": 0.1}, "Li": {"a": 0.146, "b": 0.146, "c": 0.182}, "Pb": {"a": 0.065, "b": 0.064, "c": 0.075}, "O": {"a": 0.089, "b": 0.09, "c": 0.089}}}, "structure": {"cell": {"a": 5.627, "b": 9.75, "c": 5.76, "beta": 108.86}, "sites": [["Na", "2a", 0, 0, 0], ["Na", "4g", 0, 0.3418, 0], ["Li", "2d", 0, 0.5, 0.5], ["Pb", "4h", 0, 0.1672, 0.5], ["O", "4i", 0.2281, 0, 0.7188], ["O", "8j", 0.2466, 0.3272, 0.7205]], "relaxed_in": "r²SCAN", "starting_structure": "a calculated one from the Open Quantum Materials Database"}, "ground_state": {"method": "r²SCAN", "program": "dft", "energy_above_hull_meV_per_atom": 0, "magnetic_order": "none"}, "notes_on_the_results": {"notes": ["The zone's boundary is listed only where a wave doubles the cell. The softest mode there has 86% of its kinetic energy on Pb and 11% on O, and moves the atoms mostly along b. Li moves furthest.", "The spectrum has no gap wider than 6 cm⁻¹."]}, "run_times": {"this_property": ["r²SCAN single point (12 atoms, 192 k-points): 23 s on 4 vCPUs (Intel Xeon).", "r²SCAN single point, 98 runs: from 6 s (12 atoms, 192 k-points) to 43 s (24 atoms, 96 k-points) on 16 vCPUs, summing to 32 min.", "r²SCAN DFPT permittivity and Born charges with their ground state (12 atoms, 96 k-points, further k-points of its own for the field's response): 24 s on 16 vCPUs (Intel Xeon).", "phonopy, phonon spectrum and thermal properties from given force constants (12 atoms): 17 s on 4 vCPUs (Intel Xeon).", "phonopy, phonon density of states from given force constants (12 atoms): 9 s on 4 vCPUs (Intel Xeon).", "phonopy, phonon dispersion from given force constants (12 atoms): 1 s on 4 vCPUs (Intel Xeon).", "Together these used 8.6 vCPU-hours."]}}